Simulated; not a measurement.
{"formula": "ZrFe3Ge2", "space_group": "P6_3/mmc", "property": "magnetic ground state among collinear orders", "method": {"name": "r²SCAN", "program": "dft", "known_error": "On metals of V to Ni other than oxides and halides in our tests, it told rightly whether a magnet has a net moment or is an antiferromagnet in 82 of 96, made strong magnets' net moments 14% too large on average, and gave moments to 13 of 22 that have no magnetic order. Its competing phases and elements may have used any of our builds. Put on one zero, their energies agreed within 0.13 meV per atom in nine of ten, but about one magnetic run in fifty ended in another state."}, "notes": ["The moments are spins alone, and a site's is that within a sphere whose radius is about 0.4 of its atom's shortest bond.", "A label such as Fe1 counts that element's sites, in the structure's order.", "r²SCAN puts the magnetic metals Cr, Fe and Co too low in energy beside many of their compounds, so one that has been made can seem unstable, most of all where that element is among its competing phases.", "Plain r²SCAN's moments in the antiferromagnetic metals that we tested were about right where the measured ones are large, but 1 to 2 μB too high where those are about 2 μB or less. Plain r²SCAN also gives moments, small or large, to many metals that have no magnetic order."], "caution": "Some of these results are doubtful; see the notes after them.", "values": {"magnetic_order": "antiferromagnetic", "kind_of_order_is_decided_in_this_method": true, "net_moment_μB_per_formula_unit": 0.0, "site_moments_μB": {"Fe1": [2.82, -2.82], "Fe2": [2.28, -2.28], "Ge": [0.04, -0.04]}, "list_of_orders": [{"order": "the ground state's order (spins opposed in none of the Fe1–Fe2 pairs at 2.50 Å, all of the Fe2–Fe2 pairs at 4.42 Å and all of the Fe1–Fe2 pairs at 5.84 Å)", "energy_meV_per_magnetic_atom": -52}, {"order": "parallel spins", "energy_meV_per_magnetic_atom": 0}, {"order": "spins opposed in 1/4 of the Fe1–Fe2 pairs at 2.50 Å, half of the Fe2–Fe2 pairs at 4.42 Å and 1/4 of the Fe1–Fe2 pairs at 5.84 Å", "energy_meV_per_magnetic_atom": 55}, {"order": "spins opposed in all of the Fe1–Fe2 pairs at 2.50 Å, all of the Fe2–Fe2 pairs at 4.42 Å and none of the Fe1–Fe2 pairs at 5.84 Å", "energy_meV_per_magnetic_atom": 337}]}, "structure": {"cell": {"a": 4.002, "c": 12.622}, "sites": [["Zr", "2b", 0, 0, 0.25], ["Fe", "2a", 0, 0, 0], ["Fe", "4f", "1/3", "2/3", 0.0753], ["Ge", "4f", "1/3", "2/3", 0.6214]], "relaxed_in": "r²SCAN", "starting_structure": "a calculated one from the Alexandria database"}, "ground_state": {"method": "r²SCAN", "program": "dft", "energy_above_hull_meV_per_atom": 38}, "notes_on_the_results": {"notes": ["By their coarse meshes of k-points, the list's energies can be several meV off.", "Spins are parallel out to 4.00 Å, and opposed in all of the Fe2–Fe2 pairs at 4.41 Å and in none of the Fe1–Fe2 pairs at 4.72 Å. The spins form (001) layers 0.9 to 4.4 Å apart, three up and three down.", "This is the lowest state found from 24 collinear starts. The list's distances and energies, per Fe, are from rougher runs with fewer k-points, on the structure relaxed from parallel spins. With the two compared states relaxed and with the full k-points, this state lies 52 meV per Fe below parallel spins. The list leaves out further states, from +56 up."]}}